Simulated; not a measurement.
{"formula": "Ni2InO4", "space_group": "Fd-3m", "property": "magnetic ground state among collinear orders", "method": {"name": "r²SCAN+U (U = 2.4 eV on Ni)", "program": "dft", "known_error": "On oxides and halides with a U in our tests, it told rightly whether a magnet has a net moment or is an antiferromagnet in 158 of 184, missed measured ordered moments by 0.3 μB on average, and gave an order to 10 of 11 that really have none. Its competing phases and elements may have used one too. Put on one zero, their energies agreed within 0.13 meV per atom in nine of ten, but about one magnetic run in fifty ended in another state."}, "notes": ["The moments are spins alone, and a site's is that within a sphere whose radius is about 0.4 of its atom's shortest bond.", "The polarisation is averaged over about 0.1 eV."], "caution": "Some of these results are doubtful; see the notes after them.", "values": {"magnetic_order": "ferromagnetic", "kind_of_order_is_decided_in_this_method": true, "net_moment_μB_per_formula_unit": 3.0, "magnetisation_T": 0.45, "site_moments_μB": {"Ni": 1.47}, "spin_polarisation_at_fermi_level_percent": 100, "whole_band_gap_of_the_insulating_spin_eV": 2.89, "list_of_orders": [{"order": "parallel spins", "energy_meV_per_magnetic_atom": 0}, {"order": "spins opposed in 1/4 of the Ni–Ni pairs at 3.01 Å and half at 5.22 Å", "energy_meV_per_magnetic_atom": 35}, {"order": "spins opposed in 2/3 of the Ni–Ni pairs at 3.01 Å and 2/3 at 5.22 Å", "energy_meV_per_magnetic_atom": 45}, {"order": "spins opposed in 1/3 of the Ni–Ni pairs at 3.01 Å and 2/3 at 5.22 Å", "energy_meV_per_magnetic_atom": 53}]}, "structure": {"origin_choice": 2, "cell": {"a": 8.528}, "sites": [["Ni", "16c", 0, 0, 0], ["In", "8b", 0.375, 0.375, 0.375], ["O", "32e", 0.2357, 0.2357, 0.2357]], "relaxed_in": "r²SCAN+U (U = 2.4 eV on Ni)", "starting_structure": "a calculated one from the Open Quantum Materials Database"}, "ground_state": {"method": "r²SCAN+U", "program": "dft", "energy_above_hull_meV_per_atom": 63}, "notes_on_the_results": {"notes": ["By their coarse meshes of k-points, the list's energies can be several meV off.", "This is the lowest state found from six collinear starts. The list's distances and energies, per Ni, are from rougher runs with fewer k-points, on the structure relaxed from parallel spins. With the two compared states relaxed and with the full k-points, the best other state lies 22 meV per Ni higher. The list leaves out further states, from +84 up.", "The electrons with a U may settle in several states, and this is the lowest that a search found in this cell.", "It is a half-metal, with its gap in the minority spin.", "The crystal comes out as a metal with its U, which suits insulators: a U favours moments, and an order of charges or orbitals that would open a gap can be missed."]}}